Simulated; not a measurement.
{"step": "H2* + F* → HF* + H*", "face": "Al₃Ta(110)", "about": "Part of a network of reactions for the thermal atomic layer deposition of Al3Ta on itself. The slab was cut from the crystal at rev-vdW-DF2's lattice (a = 3.846, c = 8.550 Å), and is 8.1 Å thick, with its lowest 57% of atoms held and Al outermost. In rev-vdW-DF2 it had the lowest surface energy of 23 endings of 9 low-index faces that aren't polar, each in its smallest cell, at chemical potentials midway between those of the film's equilibria with its two neighbouring solids. In rev-vdW-DF2's tests of this slab with Cl, CO and an adatom, a finer k-mesh than the energies' moved an energy of adsorption by up to 0.01 eV (0.7%), a wider cell (where the site was the same) by 0.01 eV (0.6%), and more held layers by 0.04 eV (2.3%), where the percentages are of those energies' mean size.", "method": "Plane-wave PAW DFT in our DFT code. rev-vdW-DF2 made the structures and vibrations, from starts that learned potentials proposed, and r²SCAN+rVV10, optB88-vdW and RPBE are single points on those structures. optB88-vdW is close kin to rev-vdW-DF2, so their agreement shows little, and RPBE has no dispersion, so it binds large fragments too weakly. A star marks what is adsorbed. Each fragment is alone in its cell on a clean face, where a film that grows is crowded and rough. Energies are electronic, with no zero-point energy unless they say so. The slab is Al66Ta18, with its lowest 48 atoms held, in a cell of 1.40 nm² by 25 Å, with a dipole correction. Its k-mesh is 2×2 shifted for structures and 3×3 for energies, which are extrapolated from a Gaussian smearing of 0.2 eV. Each energy had a search for lower electronic states. rev-vdW-DF2's also tested for a magnet, and the other methods have spin only where it found one. Wavenumbers are with the slab held still, so by the reduced mass the stretch of a bond to one of its atoms is too low, by up to about half where that atom is much the lighter. Reactants and products are each at their lowest found, and apart, from runs that aren't among those timed here. For a metal complex that any cycle doses, a whole silane, H2, O2, O3 and N2O, that is only among the forms in which it lands from the gas. Atoms count as bonded within 1.22 times the sum of their covalent radii plus 0.1 Å, and hollows of different stacking aren't told apart.", "search": "The learned potential PET-MAD began 18 scans and 40 guesses with the bonds half made, and refined the lowest, which it also tried at 24 other places. Another learned potential climbed from 32 copies of the lowest tops. DFT tried 3 of the lowest paths, and a lower one may exist. Moves between sites and conformers are taken to be faster than the step. One calculator jumped between all these structures, which is the likely cause of any warning on its trajectory's energy.", "known_errors": ["Against 15 barriers of small molecules on Ru, Rh, Ir and NiAl, derived from measurements (three are those of functionals that match molecular beams, one of them RPBE), the mean absolute error was 0.41 eV (46% of the mean size) in rev-vdW-DF2, 0.50 (55%) in r²SCAN+rVV10, 0.35 (39%) in optB88-vdW and 0.16 (18%) in RPBE. On average rev-vdW-DF2 put the 7 from the gas 0.56 eV (77%) too low, the 5 splittings on the surface 0.29 eV (31%) too low and the 3 recombinations 0.28 eV (22%) too high. In rev-vdW-DF2, 29 differences between them of over 0.2 eV (0.87 on average) were 58% off, and 86% had the right sign. So rev-vdW-DF2 missed our pass mark (0.2 eV and 25%, with differences under 50% off and 85% right in sign). RPBE met it. Trends between faces are barely tested. No measured case had a halogen, a precursor or a large ligand, or was on Mo or a silicide.", "A random 162 steps were searched again on PET-MAD alone, about three times as hard and from another seed. In rev-vdW-DF2 its top was over 0.1 eV lower (about 14% of a typical barrier) in 24, and that much higher in 11. Only 10 of the lower ones were converged saddles that lead to the products, and those were at most 0.5 eV lower.", "As a test of the program alone, VASP made r²SCAN+rVV10 single points on the same structures for 1099 steps of smaller fragments without spin. Its barriers differed from our DFT code's by a mean 0.004 eV (0.6% of their mean size), and by at most 0.03."], "outcome": "The top is a saddle that was converged on DFT's forces, with a negative curvature along its mode. DFT relaxations from its two sides gave the structures before and after it. Those could stop at 0.05 eV/Å, so either may be a shelf and no true minimum.", "top_above_the_reactants_eV": {"rev-vdW-DF2": 1.52, "r²SCAN+rVV10": 1.56, "optB88-vdW": 1.6, "RPBE": 1.46, "range": "0.14 eV, 9% of their mean size (0.08 eV without RPBE)"}, "reaction_energy_eV": {"rev-vdW-DF2": 1.51, "r²SCAN+rVV10": 1.54, "optB88-vdW": 1.6, "RPBE": 1.4, "range": "0.20 eV, 13% of their mean size (0.09 eV without RPBE)", "signs": "agree"}, "rates": {"about": "By transition-state theory, at kT/h over the highest in free energy of the top and the two sides, with no tunnelling, diffusion or count of equivalent paths. Where two fragments meet, a constant is per site, and is to be multiplied by both coverages. The adsorbate's atoms vibrate harmonically on a rigid slab, with imaginary modes and those under 50 cm⁻¹ raised to that, which understates the entropy of what is loosely bound.", "°C": [200, 300, 400], "forward": {"rev-vdW-DF2_zero_point_change_to_the_top_eV": 0.07, "rev-vdW-DF2_prefactor_over_the_top_at_300_°C_per_s": "8.3e+10", "log10_rate_constant_per_s": {"rev-vdW-DF2": [-5.8, -3.0, -1.1], "r²SCAN+rVV10": [-6.3, -3.4, -1.4], "optB88-vdW": [-6.8, -3.8, -1.7], "RPBE": [-5.3, -2.6, -0.7], "range": [1.5, 1.2, 1.0], "range_without_RPBE": [1.0, 0.8, 0.6]}}, "backward": {"rev-vdW-DF2_zero_point_change_to_the_top_eV": -0.01, "rev-vdW-DF2_prefactor_over_the_top_at_300_°C_per_s": "1.0e+12", "log10_rate_constant_per_s": {"rev-vdW-DF2": [12.0, 12.0, 12.0], "r²SCAN+rVV10": [11.9, 11.9, 11.9], "optB88-vdW": [12.0, 12.0, 12.0], "RPBE": [11.4, 11.5, 11.6], "range": [0.6, 0.5, 0.4], "range_without_RPBE": [0.1, 0.1, 0.1]}}}, "in_rev-vdW-DF2": {"apart": {"H2*": "no bond to the slab", "F*": "F to 2 Al", "HF*": "no bond to the slab", "H*": "H to 2 Al"}, "along_the_path": {"before": {"eV_against_the_top_on_the_structures_mesh": -1.45, "parting_H1–H2_Å": 0.75, "forming_H2–F3_Å": 2.6, "bonded": "F to 1 Al"}, "top": {"eV_against_the_top_on_the_structures_mesh": 0.0, "parting_H1–H2_Å": 1.63, "forming_H2–F3_Å": 0.96, "bonded": "H to 1 Al"}, "after": {"eV_against_the_top_on_the_structures_mesh": -0.01, "parting_H1–H2_Å": 1.64, "forming_H2–F3_Å": 0.95, "bonded": "H to 2 Al"}}, "at_the_top": {"bonds_to_the_slab_Å": {"H1–Al(s)": [1.77]}, "own_bonds_Å": {"H2–F3": 0.96}, "bader_charge_e": -0.9, "bader_charges_e": {"H1": -0.8, "H2": 0.66, "F3": -0.76}, "work_function_eV": {"clean": 4.01, "with_it": 4.26}, "largest_move_of_a_slab_atom_Å": 0.1, "wavenumbers_cm-1": "12i 66 108 194 541 575 653 1179 3299", "structure_Å": "H1 0.00 0.00 1.34; H2 0.37 1.45 1.99; F3 0.47 2.34 2.34; Al(s) 1.16 -0.50 0.10"}}, "run_times": ["a search for a fragment's poses with the learned potential PET-MAD (86 atoms): 102 s on 16 vCPUs (AMD EPYC).", "a search for a step's saddles with the learned potential PET-MAD (87 atoms): 1,195 s on 16 vCPUs (AMD EPYC).", "rev-vdW-DF2 search for a saddle and its ends in our DFT code, with the learned potential PET-MAD choosing the steps, 2 runs (87 atoms): 582 to 722 s each on 16 vCPUs (AMD EPYC).", "rev-vdW-DF2 relaxation of a slab in our DFT code (84 atoms): 35 s on 16 vCPUs (AMD EPYC).", "rev-vdW-DF2 single point on a slab in our DFT code, with a search for lower electronic states, 3 runs (84 to 87 atoms): 18 to 240 s each on 16 vCPUs (AMD EPYC).", "r²SCAN+rVV10 single point on a slab in our DFT code, with a search for lower electronic states, 2 runs (84 to 87 atoms): 126 to 138 s each on 16 vCPUs (AMD EPYC).", "optB88-vdW single point on a slab in our DFT code, with a search for lower electronic states, 2 runs (84 to 87 atoms): 29 to 51 s each on 16 vCPUs (AMD EPYC).", "RPBE single point on a slab in our DFT code, with a search for lower electronic states, 2 runs (84 to 87 atoms): 28 to 36 s each on 16 vCPUs (AMD EPYC).", "searches for saddles and their ends with a learned potential, and not DFT (87 atoms): 34 s on one shared H100.", "rev-vdW-DF2 force constants of an adsorbate by finite differences in our DFT code (87 atoms): 244 s on 16 vCPUs (AMD EPYC)."]}